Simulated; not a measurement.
{"film": "amorphous In–Zn oxide (In:Zn = 1:5)", "defect": "an oxygen vacancy", "method": "Plane-wave PAW DFT in VASP 6.6.1, with the potentials In_d, Ga_d_GW, Zn, O and H, at 450 eV, in a periodic amorphous cell of about 72 metal atoms, made self-consistent at the one k-point (¼, ¼, ¼). Each run begins with a rough one in PBEsol, which in a charged cell gives a BRMIX warning, as it starts from neutral atoms. Every run is a single point at a structure that r²SCAN relaxed in our DFT code, in a cell that a learned potential had quenched. A defect's structure is a minimum from a search about one site. It needn't be the lowest there, nor its charge the stable one. The cell has one defect for about 100 O, and a uniform background cancels any charge. Its O are matched to the perfect film's by the least movement, which also names any vacant site, and a distance from the defect is from the nearest of that site and its H. r²SCAN and LAK are meta-GGAs, and HSE06 is a screened hybrid. A quadrupole coupling, as NMR sees it, is C_Q = eQV_zz/h, where V_zz is the largest principal value in size of the electric field gradient at the nucleus, with the atoms at rest and no spin. η is that tensor's asymmetry, from 0 to 1, and near 1 the sign of C_Q means little. Q is 2.85783 for ²H, −25.58 for ¹⁷O, 772 for ¹¹⁵In, 107 for ⁷¹Ga and 122 for ⁶⁷Zn, in mb (Pyykkö, Mol. Phys. 116, 1328, 2018), the last good to 8%. The cores are frozen, so their polarisation is left out. The atoms described are any H, any hydroxyl's O, the nearest metal to any H on metal and, where electrons are trapped, the nearby metal or pair of metals whose spheres gain most s electrons in r²SCAN. Beside an H, those must also match the metals that hold the electrons in our DFT code. If that leaves no O or no metal, the most changed one is added, which is that within 4 Å whose 1s level the defect moves most, up or down. In, Ga and Zn count as bonded to O within 2.65, 2.35 and 2.5 Å, and to H within 2.45, 2.2 and 2.25, and H to O within 1.3.", "film's_making": "The film is modelled by 6 cubic, periodic and stoichiometric cells of 150 atoms, with no surface and no hydrogen of their own. A learned potential cooled each from a melt, at 30 K/ps from 1,900 to 700 K, at no pressure. Most compositions were cooled more slowly, but those like this one then tend to crystallise. 2 more of this film's cells were dropped for beginning to crystallise. r²SCAN relaxed the cells to zero pressure, though a cube keeps a shear stress of about 1 GPa, and aged them: it put a vacancy (neutral, and +2) or a proton at each O, or a hydride beside each metal atom, relaxed, undid that and relaxed again, and kept any form that was over 0.04 eV lower with no O–O or metal–metal bond. A wider search can still find lower ones. A sputtered or ALD film isn't made so, and its structure may differ.", "known_errors": "Against PySCF's r²SCAN with all electrons in 11 small molecules, the gradients at In, Ga and Zn were on average 10 to 12% too small with the usual potentials, and 2 to 4% with semicore ones, which free the next s and p shells. With either they were about 4% too small at O, and 3% too large at H. In four cells of amorphous InGaZnO₄, semicore potentials raised In's by 10%, Ga's by 9% and Zn's by 4%. No value here is corrected for that. In five defects' cells with the usual potentials, a cutoff of 600 eV or four k-points moved an element's in r²SCAN by under 1% on average. No larger cell was tried, and no second code has repeated a film.", "lab_check": "Against seven measured couplings of Zn, Ga and O in crystalline oxides and hydroxides, r²SCAN's median miss was 20%, which misses our bar of 15%, LAK's 20% and HSE06's 18%. r²SCAN's were 20 to 26% too small at three Ga, 43% at the one Zn, and up to 17% too large at three O. With semicore potentials, which we tried afterwards, its median miss was 18%. We found none at In or H, or in a film.", "series": "Quadrupole couplings: oxygen vacancies in amorphous In–Zn oxide (In:Zn = 1:5)", "cell": {"name": "cell 2, site 94", "atoms_with_no_defect": "In12 Zn60 O78", "side_Å": 12.24, "film's_density_g/cm³": 5.92}, "charge": "+2", "metals_about_the_vacant_site_in_the_perfect_film": "In2Zn2", "atoms_within_4_Å_of_the_defect_or_described_below,_by_their_numbers_in_this_cell,_xyz_in_Å": "the vacant site: 0.00 0.00 0.00; In 4: -1.52 0.92 -0.27; O 84: -0.90 0.41 1.87; Zn 19: 0.81 -0.51 -1.95; O 77: 1.44 -1.40 1.42; Zn 71: 1.02 0.33 2.30; O 76: 0.14 -2.17 -1.33; In 0: -0.11 -2.74 0.79; O 128: -2.02 -0.26 -2.01; O 145: 2.57 -0.09 -1.31; Zn 22: 3.00 -0.82 0.51; O 92: -1.06 2.51 -1.80; O 140: -2.20 -2.42 0.21; O 126: -1.87 2.72 0.81; O 112: 0.52 0.77 -3.33; Zn 52: -1.80 -2.23 -1.98; O 83: -3.56 0.55 0.00; Zn 39: -1.50 -1.09 3.10; O 134: 1.72 2.19 2.34; Zn 25: -1.64 2.26 2.72; Zn 58: -3.66 -1.26 0.79; O 137: -0.38 -2.68 2.94", "nuclei": [{"nucleus": "¹⁷O of atom 128", "is": "the most changed O within 4 Å", "neighbours_(and_how_many_O_each_metal_has)": "Zn at 1.97 Å (4 O), Zn at 1.98 Å (5 O), Zn at 2.07 Å (4 O), In at 2.16 Å (5 O)", "from_the_defect_Å": 2.86, "in_the_perfect_film": "Zn at 1.94 Å (4 O), Zn at 1.98 Å (4 O), Zn at 2.02 Å (5 O), In at 2.13 Å (5 O)", "moved_from_there_Å": 0.37, "in_the_perfect_film_in_r²SCAN": {"C_Q_MHz": -1.24, "η": 0.68}, "C_Q_MHz": {"r²SCAN": -3.49, "LAK": -3.44, "HSE06": -3.65}, "η": {"r²SCAN": 0.33, "LAK": 0.36, "HSE06": 0.31}}, {"nucleus": "⁶⁷Zn of atom 19", "is": "the most changed metal within 4 Å", "neighbours": "O at 1.90, 1.90 and 1.92 Å; nearest metal Zn at 2.91 Å", "from_the_defect_Å": 2.17, "in_the_perfect_film": "O at 1.93, 1.96, 1.99 and 2.00 Å; nearest metal Zn at 2.95 Å", "moved_from_there_Å": 0.31, "in_the_perfect_film_in_r²SCAN": {"C_Q_MHz": 15.0, "η": 0.23}, "C_Q_MHz": {"r²SCAN": 53.1, "LAK": 54.2, "HSE06": 54.0}, "η": {"r²SCAN": 0.26, "LAK": 0.25, "HSE06": 0.29}}], "other_atoms_within_4_Å": {"columns": "the atom (and its neighbours), its distance from the defect in Å, C_Q in MHz in the perfect film in r²SCAN, the same here in r²SCAN, LAK and HSE06, and η here in r²SCAN", "rows": ["In 4 (5 O) 1.80 -104 213 209 227 0.80", "O 84 (InZn3, was Zn4) 2.11 -1.39 -3.46 -3.41 -3.66 0.31", "O 77 (InZn3) 2.46 -1.64 -2.52 -2.35 -2.67 0.24", "Zn 71 (4 O) 2.54 -14.8 28.2 28.7 28.2 0.13", "O 76 (InZn3, was InZn4) 2.55 2.52 -3.35 -3.27 -3.40 0.77", "In 0 (6 O) 2.85 -181 181 180 190 0.10", "O 145 (Zn4) 2.89 -1.80 -2.07 -2.00 -2.13 0.70", "Zn 22 (4 O) 3.16 12.6 16.4 16.7 17.0 0.52", "O 92 (InZn3) 3.26 2.83 3.47 3.46 3.52 0.51", "O 140 (InZn3) 3.28 2.72 2.88 2.76 2.98 0.62", "O 126 (InZn3) 3.40 -1.98 -0.95 0.90 -0.97 0.84", "O 112 (Zn4) 3.46 2.08 -3.01 -2.90 -3.12 0.71", "Zn 52 (5 O) 3.48 16.2 -21.5 -22.0 -22.4 0.24", "O 83 (InZn3) 3.60 1.63 2.11 2.07 2.12 0.12", "Zn 39 (4 O) 3.61 19.5 -12.6 -12.8 -12.9 0.78", "O 134 (InZn3) 3.64 2.52 2.68 2.59 2.76 0.55", "Zn 25 (5 O) 3.90 -11.0 -16.9 -17.3 -17.4 0.56", "Zn 58 (4 O, was 5 O) 3.95 17.2 22.7 23.3 23.0 0.77", "O 137 (InZn3) 4.00 1.80 1.26 1.24 1.23 0.52"]}, "run_times": ["r²SCAN ground state, with core levels and field gradients, in VASP, 2 runs (149 to 150 atoms): 357 to 463 s each on 16 vCPUs (AMD EPYC, Intel Xeon).", "LAK ground state, with core levels and field gradients, in VASP (149 atoms): 375 s on 16 vCPUs (Intel Xeon).", "HSE06 ground state, with core levels and field gradients, in VASP (149 atoms): 2,104 s on 16 vCPUs (AMD EPYC)."]}